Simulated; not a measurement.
{"formula": "TiMnCoPt", "space_group": "F-43m", "property": "magnetic ground state among collinear orders", "method": {"name": "r²SCAN", "program": "dft", "known_error": "On metals of V to Ni other than oxides and halides in our tests, it told rightly whether a magnet has a net moment or is an antiferromagnet in 82 of 96, made strong magnets' net moments 14% too large on average, and gave moments to 13 of 22 that have no magnetic order. Its competing phases and elements may have used any of our builds. Put on one zero, their energies agreed within 0.13 meV per atom in nine of ten, but about one magnetic run in fifty ended in another state."}, "notes": ["The moments are spins alone, and a site's is that within a sphere whose radius is about 0.4 of its atom's shortest bond.", "The values with spin–orbit coupling rest on a further run, with no atom moved and the spins started along c. All the others leave it out.", "The polarisation is averaged over about 0.1 eV.", "Moments that are too large can reverse the polarisation's sign, as they do in iron.", "r²SCAN puts the magnetic metals Cr, Fe and Co too low in energy beside many of their compounds, so one that has been made can seem unstable, most of all where that element is among its competing phases.", "In our tests r²SCAN made most magnetic metals' net moments too large, a few by over half. A weak moment can be several times too large, and even a large one may not be real."], "caution": "Some of these results are doubtful; see the notes after them.", "structure": {"cell": {"a": 6.099}, "sites": [["Ti", "4a", 0, 0, 0], ["Mn", "4b", 0.5, 0.5, 0.5], ["Co", "4c", 0.25, 0.25, 0.25], ["Pt", "4d", 0.75, 0.75, 0.75]], "relaxed_in": "r²SCAN", "starting_structure": "a calculated one from the Alexandria database"}, "values": {"magnetic_order": "ferromagnetic", "kind_of_order_is_decided_in_this_method": true, "net_moment_μB_per_formula_unit": 5.94, "magnetisation_T": 1.22, "site_moments_μB": {"Mn": 3.9, "Co": 1.72, "Pt": 0.39}, "spin_polarisation_at_fermi_level_percent": 76, "with_spin_orbit": {"sizes_of_spin_moments_μB": {"Mn": 3.89, "Co": 1.72, "Pt": 0.38}, "net_spin_moment_μB_per_formula_unit": 5.92}, "without_it_on_the_same_k_points": {"sizes_of_spin_moments_μB": {"Mn": 3.9, "Co": 1.72, "Pt": 0.39}, "net_spin_moment_μB_per_formula_unit": 5.94}, "list_of_orders": [{"order": "parallel spins", "energy_meV_per_magnetic_atom": 0}, {"order": "spins opposed in 1/4 of the Co–Mn pairs at 2.64 Å, none of the Mn–Mn pairs at 4.31 Å and half of the Co–Co pairs at 4.31 Å", "energy_meV_per_magnetic_atom": 67}, {"order": "spins opposed in 1/4 of the Co–Mn pairs at 2.64 Å, half of the Mn–Mn pairs at 4.31 Å and none of the Co–Co pairs at 4.31 Å", "energy_meV_per_magnetic_atom": 70}, {"order": "Co opposed to Mn (spins opposed in all of the Co–Mn pairs at 2.64 Å, none of the Mn–Mn pairs at 4.31 Å and none of the Co–Co pairs at 4.31 Å)", "energy_meV_per_magnetic_atom": 253}]}, "ground_state": {"method": "r²SCAN", "program": "dft", "energy_above_hull_meV_per_atom": 8}, "notes_on_the_results": {"notes": ["By their coarse meshes of k-points, the list's energies can be several meV off.", "This is the lowest state found from ten collinear starts. The list's distances and energies, per Mn or Co atom, are from rougher runs with fewer k-points, on the structure relaxed from parallel spins. With the two compared states relaxed and with the full k-points, the best other state of short period (spins opposed in half of the Co–Mn pairs at 2.64 Å, 2/3 of Mn–Mn at 4.31 Å and 2/3 of Co–Co at 4.31 Å) lies 128 meV per Mn or Co atom higher. An order that turns over less often, as with two layers up and two down, or unevenly, as with one spin in four, lies closer to parallel spins, at +67 meV per Mn or Co atom in the rougher runs, but isn't counted as the best other state. At least one more order whose period is longer than the shortest in its direction lies closer too, and isn't counted either. The list leaves out further states, from +127 up."]}}